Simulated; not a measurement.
{"formula": "Sn2TaNbSe4", "space_group": "P-6m2", "property": "electric field gradients and quadrupole couplings", "method": {"name": "r²SCAN", "program": "dft", "known_error": "In our tests on 74 crystals, 83 quadrupole couplings of various elements lay typically 10% from the measured ones, and within 25% four times in five, though small ones can be far off."}, "notes": ["The gradients are for atoms at rest. Vzz is the tensor's principal value of largest size. A coupling is the size of eQVzz/h, for the isotope's tabulated quadrupole moment Q (Stone, IAEA, INDC(NDS)-0833, 2021). A site's number counts its element's sites in the structure's order.", "Spin–orbit coupling is left out, which can move the gradients at and beside Sn and Ta. In our tests it moved some heavy elements' by next to nothing, and Bi's in Bi₂Se₃ by over half."], "caution": "Some of these results are doubtful; see the notes after them.", "structure": {"cell": {"a": 3.448, "c": 18.4}, "sites": [["Sn", "2g", 0, 0, 0.2515], ["Ta", "1c", "1/3", "2/3", 0], ["Nb", "1f", "2/3", "1/3", 0.5], ["Se", "2g", 0, 0, 0.0899], ["Se", "2g", 0, 0, 0.4098]], "relaxed_in": "r²SCAN", "starting_structure": "a calculated one from the Open Quantum Materials Database"}, "values": {"sites": {"Sn": {"Vzz_1e21_V_per_m2": 14.1, "asymmetry": 0.0}, "Ta": {"Vzz_1e21_V_per_m2": -11.3, "asymmetry": 0.0, "isotope": "181Ta", "quadrupole_coupling_size_MHz": 863, "highest_NQR_line_MHz": 185}, "Nb": {"Vzz_1e21_V_per_m2": -4.65, "asymmetry": 0.0, "Vzz_axis": "along c", "isotope": "93Nb", "quadrupole_coupling_size_MHz": 36.0, "highest_NQR_line_MHz": 6.0}, "Se1": {"Vzz_1e21_V_per_m2": 4.32, "asymmetry": 0.0}, "Se2": {"Vzz_1e21_V_per_m2": 5.01, "asymmetry": 0.0}}}, "ground_state": {"method": "r²SCAN", "program": "dft", "energy_above_hull_meV_per_atom": 26, "magnetic_order": "none"}, "notes_on_the_results": {"notes": ["By Löwdin's projections, Nb's d orbitals hold 4.27 electrons, and dxy + dx²−y² − (dxz + dyz)/2 − dz² is −0.04, with z along the axis of Vzz. These counts move charge from anions to cations, so they compare only between sites with like neighbours, and to about 0.03 electron. A positive imbalance makes Vzz more positive, but uneven p orbitals, which aren't counted, often outweigh it.", "At Sn, Ta, Se1 and Se2, a coarser mesh of k-points may change the gradient by up to a quarter, or by 0.04 × 10²¹ V/m² where it is small."]}, "run_times": {"this_property": ["r²SCAN single point with electric field gradients (8 atoms, 2,880 k-points): 19 s on 16 vCPUs (AMD EPYC).", "r²SCAN single point with electric field gradients (8 atoms, 1,296 k-points): 38 s on 4 vCPUs (AMD EPYC).", "r²SCAN single point (8 atoms, 588 k-points): 33 s on 4 vCPUs (Intel Xeon).", "Together these used 9.8 vCPU-minutes."]}}